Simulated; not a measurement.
{"formula": "Zr2FeIr2CuAl2", "space_group": "P-4m2", "property": "altermagnetism and spin splitting", "method": {"name": "r²SCAN", "program": "dft", "known_error": "Its classing of a given order agreed with a second analysis for all 137 antiferromagnets in our tests, so it is as sure as the calculated order and structure."}, "notes": ["In the calculated order, spins are opposed in all of the Fe–Fe pairs at 4.43 Å and in none at 6.27 Å. The real crystal's pattern can be another.", "The values leave out spin–orbit coupling.", "The remaining notes are on the crystal's structure and ground state.", "r²SCAN puts the magnetic metals Cr, Fe and Co too low in energy beside many of their compounds, so one that has been made can seem unstable, most of all where that element is among its competing phases.", "r²SCAN can give a metal moments that are too large, or that the real one lacks, and can choose the wrong order."], "values": {"is_altermagnet": false, "largest_spin_moment_within_a_sphere_μB": 2.34}, "structure": {"cell": {"a": 4.429, "c": 6.278}, "sites": [["Zr", "2g", 0, 0.5, 0.2483], ["Fe", "1a", 0, 0, 0], ["Ir", "1b", 0.5, 0.5, 0], ["Ir", "1d", 0, 0, 0.5], ["Cu", "1c", 0.5, 0.5, 0.5], ["Al", "2g", 0, 0.5, 0.7537]], "relaxed_in": "r²SCAN", "starting_structure": "a calculated one from the Open Quantum Materials Database"}, "ground_state": {"method": "r²SCAN", "program": "dft", "energy_above_hull_meV_per_atom": 77, "magnetic_order": "antiferromagnetic"}, "notes_on_the_results": {"notes": ["It isn't an altermagnet, since a translation takes one spin's atoms to the other's, which makes the two spins' bands the same at every k-point. None of the orders that were searched is one."]}}